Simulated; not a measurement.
{"formula": "W3RuIr2", "space_group": "P4/mmm", "property": "Mössbauer parameters", "of": {"nucleus": "193Ir"}, "method": {"name": "r²SCAN", "program": "dft", "known_error": "These runs use's own PAW data, which differ from the ground state's."}, "notes": ["Spin–orbit coupling is left out, which can move the gradients at and beside W and Ir. In our tests it moved some heavy elements' by next to nothing, and Bi's in Bi₂Se₃ by over half."], "values": {"sites": {"Ir": {"isomer_shift_mm_per_s": 0.77, "quadrupole_splitting_mm_per_s": -0.48, "Vzz_1e21_V_per_m2": -3.11, "asymmetry": 0, "Vzz_axis": "along c"}}}, "structure": {"cell": {"a": 2.766, "c": 11.639}, "sites": [["W", "1a", 0, 0, 0], ["W", "2g", 0, 0, 0.336], ["Ru", "1d", 0.5, 0.5, 0.5], ["Ir", "2h", 0.5, 0.5, 0.166]], "relaxed_in": "r²SCAN", "starting_structure": "a calculated one from the Alexandria database"}, "ground_state": {"method": "r²SCAN", "program": "dft", "energy_above_hull_meV_per_atom": 70, "magnetic_order": "none"}, "notes_on_the_results": {"notes": ["The parameters are for atoms at rest. Velocities are for the γ ray of 73 keV. The splitting has the sign of eQVzz, for the ground level's tabulated quadrupole moment Q of +751 mb (Stone, IAEA, INDC(NDS)-0833, 2021).", "By Löwdin's projections in the DFT code, Ir's d orbitals hold 7.88 electrons, and dxy + dx²−y² − (dxz + dyz)/2 − dz² is +0.02, with z along the axis of Vzz. These counts move charge from anions to cations, so they compare only between sites with like neighbours, and to about 0.03 electron. A positive imbalance makes Vzz more positive, but uneven p orbitals, which aren't counted, often outweigh it.", "The isomer shift is against Ir metal, from the density at the nucleus by a straight line that is fitted to the measured shifts of 7 sites. So few sites make the known error itself unsure, and five of them are complex ions, which we calculated in salts of our own choice."]}, "run_times": {"this_property": ["r²SCAN single point with electric field gradients (6 atoms, 4,410 k-points): 98 s on 4 vCPUs (Intel Xeon).", "r²SCAN single point with electric field gradients on a coarser k-mesh as a check (6 atoms, 2,048 k-points): 15 s on 4 vCPUs (Intel Xeon).", "r²SCAN single point (6 atoms, 972 k-points): 19 s on 4 vCPUs (AMD EPYC).", "Together these used 8.8 vCPU-minutes."]}}